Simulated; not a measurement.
{"formula": "NbFeSb", "space_group": "F-43m", "property": "relaxed structure and ground state", "method": {"name": "vdW-DF2", "program": "VASP 6.6.1", "in_general": "The crystal is relaxed with density functional theory in VASP, a plane-wave PAW code, using vdW-DF2, a nonlocal van der Waals functional, with spin. DFT starts from a learned potential's guess (PET-MAD or PET-OMat) where that lies near the starting structure, and from the starting structure too where the guess goes far. A few collinear magnetic orders are tried wherever a moment survives, and the relaxation keeps the starting symmetry unless such an order lowers it. All this is at 0 K, for perfectly ordered crystals, without zero-point energy, spin–orbit coupling or a Hubbard U. VASP gives the energies, forces and stresses, and our own optimiser moves the atoms and the cell, with the stress corrected for the finite cutoff."}, "values": {"volume_Å3_per_atom": 18.96, "density_g_per_cm3": 7.9, "formation_energy_eV_per_atom": -0.162, "band_gap_eV": 0.55, "least_direct_gap_eV": 1.09, "magnetic_order": "none"}, "structure": {"cell": {"a": 6.105}, "sites": [["Nb", "4a", 0, 0, 0], ["Fe", "4c", 0.25, 0.25, 0.25], ["Sb", "4b", 0.5, 0.5, 0.5]], "relaxed_in": "vdW-DF2", "starting_structure": "a calculated one from the Materials Project", "before_relaxation": {"space_group": "F-43m", "cell": {"a": 5.941}, "sites": [["Nb", "4a", 0, 0, 0], ["Fe", "4c", 0.25, 0.25, 0.25], ["Sb", "4b", 0.5, 0.5, 0.5]]}}, "notes_on_the_results": {"notes": ["Relaxed NbFeSb: space group F-43m, 3 atoms in the primitive cell, 18.96 Å³ per atom, 7.90 g/cm³", "Neighbours: Nb has 4 Fe at 2.64 Å and 6 Sb at 3.05 Å. Fe has 4 Sb at 2.64 Å and 4 Nb at 2.64 Å. Sb has 4 Fe at 2.64 Å and 6 Nb at 3.05 Å.", "Formation energy: −0.162 eV per atom, from bcc Nb (space group Im-3m), ferromagnetic bcc Fe (space group Im-3m) and rhombohedral Sb (space group R-3m).", "Magnetism: no moments survive from a start with parallel spins.", "Band gap (vdW-DF2): 0.55 eV, indirect, from L to X. The least direct gap is 1.09 eV, at X."]}, "run_times": {"this_calculation": ["VASP, vdW-DF2 single point, 3 runs (3 atoms): from 27 s (8×8×8 k-mesh) to 30 s (7×7×7 k-mesh) on 16 vCPUs (Intel Xeon), summing to 87 s.", "The learned potential PET-OMat, finite-difference Hessian to precondition DFT's relaxation (3 atoms): 9 s on 4 vCPUs (AMD EPYC).", "VASP, vdW-DF2 relaxation (3 atoms, 6×6×6 k-mesh, 3 steps): 60 s on 16 vCPUs (Intel Xeon).", "VASP, vdW-DF2 single point with band energies (3 atoms, 7×7×7 k-mesh, bands at 116 k-points): 59 s on 16 vCPUs (AMD EPYC).", "Together these used 56 vCPU-minutes."]}}